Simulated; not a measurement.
{"formula": "La2PtAl", "space_group": "Amm2", "property": "magnetic moments under pressure", "method": {"name": "r²SCAN, from cells of slightly less and more volume with the shape and atoms relaxed, at 0 K", "program": "dft", "known_error": "In our tests of r²SCAN on three strongly magnetic metals, the net moment's fall with pressure was within 12% of the measured one in two of them, but three times too small in YFe₂, and in 29 crystals whose d ln m/d ln V was 1 or more, another meta-GGA found no magnetic order in half, and typically differed by a factor of two in the rest."}, "notes": ["The values leave out spin–orbit coupling."], "caution": "The crystal's structure or ground state is in some doubt; see the notes after the results.", "structure": {"cell": {"a": 4.398, "b": 4.704, "c": 10.51}, "sites": [["La", "2a", 0, 0, 0], ["La", "2b", 0.5, 0, 0.2966], ["Pt", "2a", 0, 0, 0.7188], ["Al", "2b", 0.5, 0, 0.5975]], "relaxed_in": "r²SCAN", "starting_structure": "a calculated one from the Alexandria database"}, "values": {"log_moment_slope_with_log_volume": 2.95, "hydrostatic_bulk_modulus_GPa": 63.0}, "ground_state": {"method": "r²SCAN", "program": "dft", "energy_above_hull_meV_per_atom": 73, "magnetic_order": "ferromagnetic", "kind_of_order_is_decided_in_this_method": false}, "notes_on_the_results": {"notes": ["With 2% less and more volume (steps of 0.02 in ln V), and the shape and atoms relaxed, in the same magnetic order, the pressure changes by +1.30 and −1.21 GPa, which is a bulk modulus of 63.0 GPa. Each 1% of volume changes a by 0.38%, b by 0.47% and c by 0.15%.", "The integral of the spin density's size, which is 0.14 μB per atom, changes by −6.08% when squeezed and by +5.72% when stretched, so d ln m/d ln V is 2.95. The net moment changes by −0.033 and +0.031 μB per formula unit.", "The remaining notes are on the crystal's structure and ground state.", "The magnetic order is undecided, since the lowest states are too close to rank with confidence. DFT often gives a metal weak moments that the real one lacks, so this one's may not be real."]}, "run_times": {"this_property": ["r²SCAN relaxation in a fixed cell, 8 runs (4 atoms, 2,048 k-points, spin-polarised): from 26 s (1 step) to 3.9 min (4 steps) on 16 vCPUs, summing to 10 min."]}}